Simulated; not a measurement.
{"formula": "KInCr2O8", "space_group": "R-3", "property": "spin–orbit splittings at the band edges", "method": {"name": "r²SCAN with spin–orbit coupling", "program": "dft", "known_error": "In our tests on 11 semiconductors with no atom heavier than tellurium, r²SCAN's split-off energies were typically 5% under the measured ones (in Carrier and Wei, arXiv:cond-mat/0403409), while its gaps are usually too narrow, and its spin splittings have had only one test against measurement (Sakano et al., arXiv:1205.3005)."}, "notes": ["The bands, and so the gap, were made self-consistent with spin–orbit coupling, with no atom moved.", "The crystal has an inversion, which with time reversal keeps every level twofold, so no band's spins are split.", "Coordinates of k are in the reciprocal axes of the conventional cell.", "The remaining notes are on the crystal's structure and ground state.", "In a chromate or an alkali metal's vanadate, the gap in r²SCAN can be too wide, as four were by 15 to 23% in our tests."], "values": {"r²SCAN_gap_without_the_coupling_eV": 2.94, "r²SCAN_gap_with_the_coupling_eV": 2.93, "valence_top_at": "zone-boundary point k = (0, 0, 1.5)", "conduction_bottom_at": "near k = (0.67, −0.35, 0.18)", "valence_spin_splitting_meV": 0, "valence_spin_splitting_coefficient_α_eV_Å": 0, "conduction_spin_splitting_meV": 0, "conduction_spin_splitting_coefficient_α_eV_Å": 0}, "structure": {"cell": {"a": 5.174, "c": 22.244}, "sites": [["K", "3a", 0, 0, 0], ["In", "3b", 0, 0, 0.5], ["Cr", "6c", 0, 0, 0.2467], ["O", "6c", 0, 0, 0.3185], ["O", "18f", 0.0202, 0.3728, 0.89]], "relaxed_in": "r²SCAN", "starting_structure": "a calculated one from the Alexandria database"}, "ground_state": {"method": "r²SCAN", "program": "dft", "energy_above_hull_meV_per_atom": 0, "magnetic_order": "none"}, "notes_on_the_results": {"notes": ["Without the coupling, neither edge is a threefold level that lies clear of the other bands, so no split-off energy is given."]}, "run_times": {"this_property": ["r²SCAN+SOC single point with band energies (12 atoms, 49 k-points, with a search for the band edges over many further k-points): 11 s on 16 vCPUs (Intel Xeon)."]}}